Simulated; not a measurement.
{"formula": "Cs3Ac2NpS6", "space_group": "C2/m", "property": "refractive index and optical absorption", "method": {"name": "r²SCAN+rVV10 by independent particles, moved to HSE06's gap, without excitons, local fields, phonons or spin–orbit coupling", "program": "dft", "known_error": "We have no test on magnets, and in our tests on 54 other crystals with direct gaps over 1.2 eV, it missed the refractive index measured below the gap by 3% on average."}, "notes": ["In a magnet one shift for all transitions is crude, and those within an ion's own shell, which colour many such crystals, are missing. With Np, spin–orbit coupling could lower the edge by anything from almost nothing to about 1.2 eV, and no value from this spectrum is corrected for that. If p, d or f levels of Np form a band edge, spin–orbit coupling mixes them, which can brighten a weak or forbidden transition, though not one that parity forbids, and can shrink the spread between polarisations. r²SCAN+rVV10 misplaces the f levels of Np, so the transitions from or to them are unreliable.", "Spin–orbit coupling, which is left out, splits a partly filled f shell, and may change the gap and this spectrum markedly.", "The onsets share the error of HSE06's gap. We have no test on such magnets, and in our tests on four magnetic dioxides of actinides HSE06 missed the measured gap by 0.3 eV on average.", "The remaining notes are on the crystal's structure and ground state.", "A partly filled 5f shell has several states in r²SCAN, and a calculation can end in one that is up to 0.1 eV per atom above the lowest, with another gap and another ranking of the magnetic orders.", "The ground state's moments on neptunium are the spins alone, without the orbital moments that spin–orbit coupling brings. The real moments on neptunium, and their order, may be quite different, or they may vanish.", "r²SCAN puts the filled 5f levels of neptunium too high and the empty ones too low, so the real gap may be much wider than r²SCAN's.", "With spin–orbit coupling a gap in r²SCAN+rVV10 is usually too narrow, so it needn't be nearer the real one than the gap without.", "r²SCAN+rVV10 can choose the wrong magnetic order, or give one to a crystal that really has none."], "structure": {"cell": {"a": 7.564, "b": 13.099, "c": 8.432, "beta": 107.4}, "sites": [["Cs", "2a", 0, 0, 0], ["Cs", "4g", 0, 0.3317, 0], ["Ac", "4h", 0, 0.1665, 0.5], ["Np", "2d", 0, 0.5, 0.5], ["S", "4i", 0.2442, 0, 0.692], ["S", "8j", 0.2236, 0.34, 0.691]], "relaxed_in": "r²SCAN+rVV10", "starting_structure": "a calculated one from the Alexandria database"}, "values": {"refractive_index_at_long_wavelengths": 2.12, "electronic_permittivity": 4.51, "refractive_index_at_589_nm": 2.29, "refractive_index_at_589_nm_by_polarisation": {"perpendicular to the ab plane": 2.12, "at 17° from b": 2.36, "at 17° from a": 2.37}, "birefringence_at_long_wavelengths": 0.121, "birefringence_at_589_nm": 0.245, "abbe_number": null, "onset_of_direct_absorption_at_1_per_μm_eV": 2.22, "onset_above_band_gap_eV": 0.05, "onset_of_direct_absorption_at_10_per_μm_eV": 4.09, "direct_absorption_at_589_nm_per_μm": 0, "efficiency_of_an_ideal_solar_cell_0.5_μm_thick_by_direct_absorption_percent": 17.4}, "ground_state": {"method": "r²SCAN+rVV10", "program": "dft", "energy_above_hull_meV_per_atom": 7, "magnetic_order": "antiferromagnetic"}, "notes_on_the_results": {"notes": ["Every transition is moved up by 0.94 eV, which makes the least direct gap 2.18 eV, as in HSE06. That is also its band gap, to within 0.02 eV.", "The transition across r²SCAN+rVV10's least direct gap is weak: its Kane energy 2|p|²/m is 0.11 eV, as a mean over polarisations. That is summed over the 2 transitions within about 0.03 eV of the lowest. The first transition at that point whose mean Kane energy is 1 eV or more lies 1.81 eV higher.", "Some polarisation reaches 1 per μm at 2.20 eV, and at 2.73 eV all of them do, a spread of 0.53 eV. The first polarisation lies at 29° from a and the last perpendicular to the ab plane, 89° apart.", "Up to 9 eV, the mean ε₂, smoothed by 0.1 eV, has peaks of 0.95 at 2.9 eV, 4.3 at 5.8 eV and 6.9 at 8.2 eV.", "The mean index rises by 0.0783 from 656 to 486 nm, for an Abbe number of 16.5, which doesn't count, since the crystal absorbs at or near those wavelengths.", "Sunlight (AM1.5G) offers 11.2 mA/cm² above the band gap of 2.17 eV, of which a film 500 nm thick on a mirror, with no reflection at its front, absorbs 10.1. With only the radiative loss of a perfect absorber with that gap, a film's efficiency would be 17.4%.", "The remaining notes are on the crystal's structure and ground state.", "The spins lie 7.6 Å or more apart and hardly couple, so they would be paramagnetic at all but the lowest temperatures."]}, "run_times": {"this_property": ["HSE06 single point with band energies, 2 runs (24 atoms, 6 k-points, bands at 4 k-points, spin-polarised): 24 to 62 min each on 32 vCPUs (Intel Xeon).", "PBEsol+U single point, 2 runs (24 atoms, 4 k-points, spin-polarised): 54 s to 1.7 min each on 4 vCPUs (Intel Xeon).", "PBEsol+U single point (24 atoms, 4 k-points, spin-polarised): 4.8 min on 16 vCPUs (Intel Xeon).", "PBEsol+U search for the lowest filling of the orbitals (24 atoms, 4 k-points, spin-polarised, light settings): 7.1 min on 4 vCPUs (Intel Xeon).", "r²SCAN+rVV10 single point with independent-particle optics, with its SCF unconverged, 2 runs (24 atoms, 48 k-points, 209 empty bands, spin-polarised): 8.0 to 20 min each on 16 vCPUs (Intel Xeon).", "r²SCAN+rVV10 single point with independent-particle optics (24 atoms, 48 k-points, 209 empty bands, k·p interpolation between the k-points, spin-polarised): 1.8 h on 32 vCPUs (Intel Xeon).", "r²SCAN+rVV10 single point with independent-particle optics (24 atoms, 48 k-points, 1 k-point for the optics, 112 empty bands, spin-polarised): 43 min on 16 vCPUs (Intel Xeon).", "Together these used 123 vCPU-hours."]}}